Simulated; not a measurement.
{"formula": "Ba4IrAu", "space_group": "I4/mcm", "property": "Mössbauer parameters", "of": {"nucleus": "193Ir"}, "method": {"name": "r²SCAN", "program": "dft", "known_error": "These runs use's own PAW data, which differ from the ground state's."}, "notes": ["Spin–orbit coupling is left out, which can move the gradients at and beside Ir and Au. In our tests it moved some heavy elements' by next to nothing, and Bi's in Bi₂Se₃ by over half."], "structure": {"cell": {"a": 7.72, "c": 15.591}, "sites": [["Ba", "16l", 0.2247, 0.7247, 0.1184], ["Ir", "4d", 0, 0.5, 0], ["Au", "4a", 0, 0, 0.25]], "relaxed_in": "r²SCAN", "starting_structure": "a calculated one from the Alexandria database"}, "values": {"sites": {"Ir": {"isomer_shift_mm_per_s": 2.39, "quadrupole_splitting_mm_per_s": -2.47, "Vzz_1e21_V_per_m2": -14.8, "asymmetry": 0.73, "Vzz_axis": "at right angles to c"}}}, "ground_state": {"method": "r²SCAN", "program": "dft", "energy_above_hull_meV_per_atom": null, "magnetic_order": "none"}, "notes_on_the_results": {"notes": ["The parameters are for atoms at rest. Velocities are for the γ ray of 73 keV. The splitting has the sign of eQVzz, for the ground level's tabulated quadrupole moment Q of +751 mb (Stone, IAEA, INDC(NDS)-0833, 2021).", "By Löwdin's projections in the DFT code, Ir's d orbitals hold 8.33 electrons, and dxy + dx²−y² − (dxz + dyz)/2 − dz² is −0.02, with z along the axis of Vzz. These counts move charge from anions to cations, so they compare only between sites with like neighbours, and to about 0.03 electron. A positive imbalance makes Vzz more positive, but uneven p orbitals, which aren't counted, often outweigh it.", "The isomer shift is against Ir metal, from the density at the nucleus by a straight line that is fitted to the measured shifts of 7 sites. So few sites make the known error itself unsure, and five of them are complex ions, which we calculated in salts of our own choice.", "The remaining notes are on the crystal's structure and ground state.", "We don't give the energy above the hull, which is in doubt."]}, "run_times": {"this_property": ["r²SCAN single point with electric field gradients (12 atoms, 392 k-points): 28 s on 4 vCPUs (Intel Xeon).", "r²SCAN single point with electric field gradients on a coarser k-mesh as a check (12 atoms, 200 k-points): 23 s on 4 vCPUs (Intel Xeon).", "r²SCAN single point (12 atoms, 200 k-points): 64 s on 4 vCPUs (Intel Xeon).", "Together these used 7.7 vCPU-minutes."]}}